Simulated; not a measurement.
{"formula": "TlTmS2", "space_group": "R-3m", "property": "band gap", "method": {"name": "HSE06, without phonons or spin–orbit coupling, but for the values that name the coupling", "program": "our DFT code", "known_error": "In our tests on six semiconductors with 4f electrons in the core, HSE06's gap was narrower than the measured one, mostly an edge of absorption, by 0.35 eV on average and by up to 0.6."}, "notes": ["Real 4f levels can lie within the gap, and absorb light below it.", "Coordinates of k are in the reciprocal axes of the conventional cell.", "The remaining notes are on the crystal's structure and ground state.", "Tm is calculated as trivalent, with its 4f electrons held in the core, so their moment and levels are left out. Its PAW file is pslibrary's, regenerated with an added f projector that was set by agreement with VASP.", "The ground state's values with spin–orbit coupling are our DFT code's without it, plus the changes that VASP finds in r²SCAN, since our DFT code can't add it with our PAW files that hold 4f electrons in the core."], "caution": "The crystal's structure or ground state is in some doubt; see the notes after the results.", "structure": {"cell": {"a": 3.925, "c": 22.396}, "sites": [["Tl", "3a", 0, 0, 0], ["Tm", "3b", 0, 0, 0.5], ["S", "6c", 0, 0, 0.2323]], "relaxed_in": "r²SCAN+rVV10", "starting_structure": "a calculated one from the Materials Project"}, "values": {"band_gap_eV": 1.85, "gap_type": "indirect", "valence_top_at": "zone-boundary point k = (0, 0, 1.5)", "conduction_bottom_at": "zone-boundary point k = (0, 0.5, 1)", "least_direct_gap_eV": 3.28, "least_direct_gap_at": "zone-boundary point k = (0, 0, 1.5)", "band_gap_with_spin_orbit_eV": 1.73, "least_direct_gap_with_spin_orbit_eV": 3.12}, "ground_state": {"method": "r²SCAN+rVV10", "program": "our DFT code", "energy_above_hull_meV_per_atom": 0, "band_gap_eV": 1.53, "band_gap_with_spin_orbit_eV": 1.41, "magnetic_order_without_4f_moments": "none"}, "notes_on_the_results": {"notes": ["The gap with spin–orbit coupling is HSE06's, less the 0.12 eV that the coupling takes from the gap in VASP's r²SCAN on this structure. That is only an estimate, and may be too wide, since VASP's band edges weren't searched for. The least direct gap with it is estimated in the same way. The coupling can't be added in our DFT code, since our PAW files with 4f electrons in the core are only scalar-relativistic.", "The remaining notes are on the crystal's structure and ground state.", "The ground state's band edges weren't searched for again with spin–orbit coupling, so its gap with that may be too wide."]}, "run_times": {"this_property": ["Our DFT code, HSE06 single point with band energies, 2 runs (4 atoms, 100 k-points): 17 s (bands at 1 k-point) and 26 s (bands at 3 k-points) on 16 vCPUs (AMD EPYC)."]}}